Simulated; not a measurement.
{"material": "amorphous SiO₂/largely crystalline HfO₂ with an oxide layer of 75% Ge and 25% Sc", "family": "dipole layers between amorphous silica and largely crystalline hafnia", "design": {"dopant": "Ge", "codopant": "Sc", "share": 25}, "added_cations_1e14_per_cm2": {"Ge": 5.44, "Sc": 1.81}, "method": "Learned potentials made this structure. NEP89 quenched the two films, and PET-MAD relaxed them, and then, with every mass set to 25 u, melted the middle of the stack at 5000 K, held it at 3200 K for 4.5 ps, cooled it to 1400 K in 9 ps and then to 100 K, and relaxed it. r²SCAN at 500 eV (PAW, Γ point, dipole correction) then relaxed it for up to 12 steps, towards 0.12 eV/Å. Atoms tagged 0 stayed where the potentials put them, and those tagged 2 moved as one body. The undoped stacks' and crystalline oxides' values were calculated beforehand in the DFT code, with the same PAW files. A threshold shift is the vacuum step of a blank, which is the same stack with a layer of HfO₂, less this stack's.", "check_against_measurements": "This method missed its check: for six elements, differences between mean shifts were 0.32 V off, where 0.25 was allowed and predicting no change gives 0.44. That supports a large change's direction, and not its size. The other quantities are unchecked. No measured shift was compared for Ge. Measured with Sc alone, in other stacks: −0.05 V for a whole film of its oxide, with fixed charge taken out (Adachi et al., ECS Transactions 11(4), 157, 2007).", "limits": "There is no silicon channel, gate metal or fixed charge, and the layer was put at the interface by hand. The potentials have no explicit long-range electrostatics. PET-MAD's energies favour large dipoles more than r²SCAN's do, so it probably exaggerates differences between layers. The slab's free faces can set its gap. The melt's height is fixed by an assumed volume for each oxide, which the added thickness mostly repeats.", "note": "This is one small glass. Its step scatters from glass to glass by 0.6 to 1.2 V, depending on the layer, so only the mean of many is a prediction. A state's shares are as the DFT code divides it among the atoms, and another division would give other shares.", "zero_of_the_shifts": "The blank only adds HfO₂ to HfO₂, which should shift nothing, yet its vacuum step lies 0.26 ± 0.05 V from that of the stack with no layer, for an unknown cause. So the zero of these shifts is unsure by about that much, and those from the blank were mostly more negative than the measured ones. This layer's mean shift is negative from the blank and positive from the stack with no layer, so the calculation doesn't show which way it moves a threshold.", "threshold_shift_of_all_cells_V": {"mean": -0.176, "standard_error": 0.079, "cells": 125, "mean_from_the_stack_with_no_layer": 0.093}, "r2SCAN": {"vacuum_step_hafnia_less_silica_eV": -3.31, "slab_gap_eV": 1.317, "highest_filled_state_shares": {"O": 0.94, "Si": 0.06, "Hf": 0.0, "Ge": 0.0, "Sc": 0.0}, "lowest_empty_state_shares": {"O": 0.4, "Si": 0.0, "Hf": 0.59, "Ge": 0.01, "Sc": 0.0}, "threshold_shift_V": 1.882, "largest_force_left_eV_per_angstrom": 0.115, "dopants": {"Ge": {"effective_coordination_number": 4.28, "oxygen_bond_angstrom": 1.788, "share_of_its_oxygens_on_Si": 0.4, "share_of_its_oxygens_on_Hf": 0.64}, "Sc": {"effective_coordination_number": 4.87, "oxygen_bond_angstrom": 2.072, "share_of_its_oxygens_on_Si": 0.4, "share_of_its_oxygens_on_Hf": 0.6}}, "Si_O_Si_bridges": 41, "oxygens_on_one_Si": 14, "O_O_bonds": 0}, "structure_from_the_learned_potentials": {"cell_angstrom": [10.5, 10.5, 29.0], "elements": "O Si Si Si O O O Si O O O Si Si O Si O Si Si Si O Si O O Si O O O Si Si O O O O O Si O O Si O O Si O O O O Si O O Si O O O O Si O Si O O O Si Si O O Si O O O O O O O O O O O O O O O Hf O O O Hf O O O Hf O O Hf O Hf O O O O Hf O O O Hf O O Hf O O Hf Hf Hf O O O Hf O Hf O O O O O Hf Hf Hf Hf O O O Hf Hf O O Hf O O O Hf Hf Hf O Hf O O O O O O Ge O O O Ge O Sc O Ge Ge O Ge Sc O O Ge O O O O", "tags": "00111100000110111001000110100110001110100111110011010100111110001101111012212111111212121221211121122221122121122121221212122111122212221121222111111111111111111111111", "positions_angstrom": [[3.377, 3.662, 5.922], [4.443, 4.417, 6.906], [7.219, 6.62, 9.12], [3.047, 10.337, 12.591], [5.64, 5.726, 12.999], [9.95, 5.632, 11.091], [4.053, 10.207, 8.37], [3.452, 9.07, 7.368], [10.32, 10.194, 5.735], [0.429, 7.787, 7.019], [9.6, 4.135, 7.233], [5.38, 9.955, 14.792], [4.577, 0.325, 9.778], [0.727, 4.237, 5.278], [1.876, 2.319, 14.173], [3.789, 10.278, 11.137], [9.861, 7.142, 10.673], [1.226, 7.245, 8.367], [0.24, 4.218, 8.352], [1.525, 3.896, 13.922], [5.361, 7.169, 6.85], [0.87, 9.965, 8.19], [9.397, 2.346, 5.245], [7.647, 0.538, 10.387], [10.158, 2.866, 12.101], [4.699, 8.564, 6.463], [8.902, 10.123, 13.837], [9.644, 3.925, 5.646], [10.428, 0.563, 8.865], [0.398, 8.355, 14.725], [8.982, 0.048, 9.556], [4.219, 6.012, 6.783], [7.773, 5.666, 7.878], [6.551, 6.678, 5.858], [1.967, 5.411, 14.445], [4.918, 4.04, 11.063], [10.147, 3.564, 9.647], [0.819, 9.331, 6.69], [2.221, 1.288, 12.939], [2.749, 7.837, 8.205], [1.814, 3.294, 6.125], [8.46, 7.465, 9.779], [3.532, 5.253, 14.836], [1.915, 9.18, 12.749], [6.214, 0.191, 9.689], [0.888, 7.981, 13.141], [6.019, 4.172, 6.513], [0.948, 5.666, 8.463], [7.699, 0.544, 13.359], [4.226, 1.874, 9.802], [9.992, 1.498, 7.612], [10.142, 7.976, 12.121], [1.41, 1.772, 5.714], [3.888, 3.421, 9.952], [2.364, 9.515, 6.239], [7.235, 5.285, 6.368], [4.177, 10.066, 13.714], [0.85, 1.201, 10.052], [0.572, 7.78, 9.75], [8.501, 2.939, 11.952], [6.157, 4.96, 11.627], [4.112, 3.984, 8.43], [5.928, 7.349, 8.378], [10.37, 1.303, 6.031], [6.494, 5.927, 10.393], [8.835, 6.395, 16.34], [1.483, 3.366, 7.723], [7.346, 10.459, 11.895], [7.937, 2.121, 10.656], [8.121, 2.113, 13.323], [2.367, 3.569, 10.611], [8.346, 4.826, 5.252], [5.724, 6.224, 16.12], [3.438, 5.352, 21.938], [10.437, 0.101, 21.935], [8.76, 1.49, 20.057], [6.937, 7.88, 21.748], [5.17, 4.118, 19.762], [6.86, 4.19, 17.839], [3.464, 8.106, 19.666], [8.924, 3.637, 16.296], [1.632, 1.492, 20.116], [5.2, 6.752, 20.048], [10.438, 3.878, 23.324], [7.068, 1.543, 18.144], [8.686, 2.585, 23.695], [8.531, 4.034, 19.817], [1.688, 1.215, 22.217], [3.635, 4.251, 17.735], [5.187, 7.837, 23.703], [3.438, 3.877, 23.32], [6.969, 9.518, 17.894], [5.19, 1.214, 22.218], [3.26, 9.757, 18.376], [1.704, 9.26, 20.18], [0.315, 10.056, 18.248], [3.436, 2.626, 21.734], [8.778, 0.302, 18.286], [5.112, 1.519, 19.976], [1.692, 5.025, 23.754], [3.438, 0.099, 21.932], [8.688, 6.47, 22.235], [1.687, 2.584, 23.688], [6.101, 3.767, 14.98], [1.768, 5.478, 18.083], [8.688, 10.281, 23.752], [10.439, 5.354, 21.942], [6.983, 8.236, 19.655], [10.437, 9.134, 23.33], [7.071, 2.556, 16.18], [1.809, 4.046, 19.678], [5.188, 2.583, 23.69], [10.43, 2.63, 21.736], [8.511, 5.411, 18.194], [5.188, 5.024, 23.753], [0.032, 8.173, 19.632], [10.429, 7.881, 21.749], [8.685, 7.838, 23.71], [10.382, 4.762, 18.347], [6.936, 2.628, 21.735], [9.204, 8.836, 16.549], [8.687, 1.218, 22.22], [6.856, 2.89, 19.638], [5.19, 6.466, 22.231], [6.939, 3.877, 23.323], [0.558, 7.292, 17.819], [5.241, 9.274, 19.72], [8.651, 0.996, 16.285], [5.192, 0.22, 18.122], [3.438, 9.133, 23.327], [6.94, 5.353, 21.94], [1.689, 10.28, 23.748], [10.378, 3.126, 19.712], [5.187, 10.28, 23.749], [1.685, 7.838, 23.702], [8.69, 5.026, 23.755], [5.207, 5.627, 18.236], [3.493, 2.945, 19.684], [6.938, 9.132, 23.329], [6.918, 6.863, 18.166], [1.688, 6.467, 22.232], [6.939, 0.1, 21.935], [3.436, 7.878, 21.746], [8.823, 6.731, 19.886], [6.451, 0.706, 14.465], [1.559, 3.594, 16.744], [5.115, 2.189, 16.975], [3.402, 2.748, 16.708], [2.952, 1.67, 18.09], [1.665, 6.712, 20.015], [8.767, 9.274, 19.714], [10.334, 7.356, 16.168], [3.481, 6.761, 18.11], [9.957, 10.299, 15.332], [4.819, 10.133, 16.284], [0.774, 2.822, 10.737], [1.829, 0.139, 18.96], [6.307, 8.643, 14.768], [10.462, 2.834, 16.469], [7.232, 7.906, 16.308], [1.644, 6.542, 13.328], [10.27, 2.009, 18.037], [5.304, 5.295, 14.671], [0.583, 1.724, 15.109], [3.228, 2.214, 15.071], [7.556, 4.237, 12.032], [1.162, 5.966, 15.823]]}, "structure_after_r2SCAN": {"cell_angstrom": [10.5, 10.5, 29.0], "elements": "O Si Si Si O O O Si O O O Si Si O Si O Si Si Si O Si O O Si O O O Si Si O O O O O Si O O Si O O Si O O O O Si O O Si O O O O Si O Si O O O Si Si O O Si O O O O O O O O O O O O O O O Hf O O O Hf O O O Hf O O Hf O Hf O O O O Hf O O O Hf O O Hf O O Hf Hf Hf O O O Hf O Hf O O O O O Hf Hf Hf Hf O O O Hf Hf O O Hf O O O Hf Hf Hf O Hf O O O O O O Ge O O O Ge O Sc O Ge Ge O Ge Sc O O Ge O O O O", "tags": "00111100000110111001000110100110001110100111110011010100111110001101111012212111111212121221211121122221122121122121221212122111122212221121222111111111111111111111111", "positions_angstrom": [[3.377, 3.662, 5.922], [4.443, 4.417, 6.906], [7.241, 6.631, 9.09], [3.334, 9.928, 12.358], [5.749, 5.662, 12.863], [9.758, 5.512, 10.832], [4.053, 10.207, 8.37], [3.452, 9.07, 7.368], [10.32, 10.194, 5.735], [0.429, 7.787, 7.019], [9.6, 4.135, 7.233], [5.686, 9.483, 14.509], [4.702, 0.314, 9.68], [0.727, 4.237, 5.278], [2.215, 1.913, 13.846], [4.144, 10.012, 10.985], [9.818, 7.032, 10.586], [1.226, 7.245, 8.367], [0.24, 4.218, 8.352], [1.877, 3.476, 13.553], [5.361, 7.169, 6.85], [0.87, 9.965, 8.19], [9.397, 2.346, 5.245], [7.707, 0.494, 10.27], [10.215, 2.85, 12.096], [4.699, 8.564, 6.463], [9.198, 9.918, 13.426], [9.644, 3.925, 5.646], [10.428, 0.563, 8.865], [0.856, 7.992, 14.46], [9.021, -0.031, 9.495], [4.219, 6.012, 6.783], [7.773, 5.666, 7.878], [6.551, 6.678, 5.858], [2.229, 5.0, 14.086], [4.965, 3.949, 11.027], [10.165, 3.421, 9.578], [0.819, 9.331, 6.69], [2.474, 0.835, 12.669], [2.749, 7.837, 8.205], [1.814, 3.294, 6.125], [8.41, 7.547, 9.775], [3.752, 4.888, 14.619], [2.255, 8.725, 12.401], [6.316, 0.296, 9.481], [1.182, 7.591, 12.839], [6.019, 4.172, 6.513], [0.948, 5.666, 8.463], [7.909, 0.304, 13.159], [4.198, 1.811, 9.852], [9.992, 1.498, 7.612], [10.285, 7.713, 12.087], [1.41, 1.772, 5.714], [3.9, 3.375, 9.926], [2.364, 9.515, 6.239], [7.235, 5.285, 6.368], [4.436, 9.64, 13.512], [0.842, 1.143, 10.093], [0.538, 7.762, 9.731], [8.58, 2.851, 11.946], [6.238, 4.848, 11.516], [4.112, 3.984, 8.43], [5.928, 7.349, 8.378], [10.37, 1.303, 6.031], [6.577, 5.803, 10.308], [9.185, 6.004, 15.937], [1.483, 3.366, 7.723], [7.344, 10.34, 11.734], [8.042, 2.034, 10.658], [8.228, 1.914, 13.313], [2.392, 3.536, 10.604], [8.346, 4.826, 5.252], [6.002, 5.89, 15.85], [3.839, 4.844, 21.528], [10.838, -0.407, 21.525], [9.132, 0.998, 19.664], [7.338, 7.371, 21.338], [5.547, 3.603, 19.382], [7.176, 3.704, 17.428], [3.836, 7.621, 19.27], [9.263, 3.261, 16.025], [2.044, 0.998, 19.731], [5.587, 6.247, 19.664], [10.839, 3.37, 22.913], [7.461, 1.059, 17.715], [9.087, 2.076, 23.285], [8.888, 3.548, 19.371], [2.088, 0.706, 21.807], [4.029, 3.768, 17.329], [5.588, 7.328, 23.293], [3.839, 3.368, 22.91], [7.38, 9.028, 17.508], [5.59, 0.705, 21.807], [3.675, 9.303, 18.056], [2.07, 8.785, 19.775], [0.722, 9.621, 17.793], [3.837, 2.117, 21.324], [9.186, -0.162, 17.853], [5.501, 1.007, 19.58], [2.092, 4.516, 23.344], [3.838, -0.41, 21.522], [9.088, 5.962, 21.825], [2.088, 2.076, 23.278], [6.293, 3.446, 14.72], [2.138, 4.995, 17.629], [9.089, 9.773, 23.341], [10.839, 4.846, 21.532], [7.433, 7.728, 19.261], [10.838, 8.625, 22.92], [7.364, 2.134, 15.723], [2.21, 3.563, 19.267], [5.589, 2.075, 23.279], [10.831, 2.121, 21.326], [8.873, 4.876, 17.689], [5.589, 4.515, 23.343], [0.416, 7.675, 19.242], [10.83, 7.372, 21.338], [9.086, 7.33, 23.3], [10.766, 4.354, 18.019], [7.337, 2.119, 21.325], [9.546, 8.449, 16.154], [9.088, 0.709, 21.81], [7.239, 2.391, 19.216], [5.591, 5.957, 21.821], [7.34, 3.368, 22.913], [0.95, 6.865, 17.426], [5.663, 8.744, 19.332], [9.102, 0.621, 15.9], [5.63, -0.3, 17.773], [3.839, 8.624, 22.916], [7.341, 4.844, 21.53], [2.09, 9.771, 23.338], [10.764, 2.699, 19.331], [5.588, 9.771, 23.339], [2.086, 7.329, 23.292], [9.09, 4.517, 23.345], [5.585, 5.156, 17.874], [3.869, 2.448, 19.279], [7.339, 8.623, 22.919], [7.34, 6.352, 17.799], [2.089, 5.958, 21.821], [7.34, -0.409, 21.525], [3.836, 7.369, 21.336], [9.213, 6.254, 19.517], [6.716, 0.319, 14.337], [1.893, 3.16, 16.377], [5.474, 1.657, 16.59], [3.792, 2.269, 16.332], [3.264, 1.2, 17.678], [2.053, 6.233, 19.636], [9.185, 8.801, 19.298], [10.683, 6.972, 15.808], [3.841, 6.271, 17.74], [10.328, 9.896, 14.887], [5.145, 9.514, 16.012], [0.801, 2.791, 10.694], [2.215, -0.327, 18.541], [6.703, 8.25, 14.367], [10.789, 2.393, 16.112], [7.578, 7.483, 15.933], [1.894, 6.116, 12.962], [10.648, 1.58, 17.685], [5.507, 4.983, 14.432], [0.932, 1.322, 14.771], [3.594, 1.806, 14.691], [7.56, 4.078, 12.073], [1.392, 5.505, 15.445]]}, "run_times": ["melt and quench of 2 cells with the learned potential PET-MAD, 64 runs (167 atoms): 2,068 to 11,118 s each on 4 vCPUs (AMD EPYC, Intel Xeon).", "r²SCAN relaxation, 128 runs (167 atoms): 99 to 1,210 s each on 16 vCPUs (AMD EPYC, Intel Xeon).", "HSE06 single point, 4 runs (167 atoms): 429 to 736 s each on 16 vCPUs (AMD EPYC)."]}